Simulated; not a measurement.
{"formula": "Ba3SrGa", "space_group": "P4_2/mnm", "property": "Bader charges", "method": {"name": "r²SCAN, with Bader's analysis of the density", "program": "our DFT code", "known_error": "In our tests on over 100 crystals, our DFT code's and VASP's mean charges of an element differed by 0.01 e in the median, and by about 0.3 e at most, in perchlorates, where our DFT code's match a calculation with all the electrons."}, "notes": ["Sites are numbered by element in the order of the structure's list, and are given only where an element's atoms differ by 0.05 e or more.", "A Bader charge is not an oxidation state: in a salt it's usually smaller, and in an alloy it also counts how the atoms share the space.", "Our own script averages the atoms' charges, and gives any maximum of the density on a bond between two like atoms of a non-metal or metalloid to those atoms.", "Electrons between the atoms, as in an electride, count as an atom's unless the density has a maximum there."], "caution": "The crystal's structure or ground state is in some doubt; see the notes after the results.", "values": {"mean_charges_e": {"Ba": 0.53, "Sr": 0.1, "Ga": -1.69}, "charges_of_unlike_sites_e": {"Ba1": 0.9, "Ba2": 0.34}, "mean_basin_volumes_Å3": {"Ba": 50.6, "Sr": 55.1, "Ga": 46.0}}, "structure": {"cell": {"a": 13.673, "c": 5.416}, "sites": [["Ba", "4f", 0.1038, 0.1038, 0], ["Ba", "8i", 0.1844, 0.4869, 0], ["Sr", "4g", 0.1861, 0.8139, 0], ["Ga", "4f", 0.4328, 0.4328, 0]], "relaxed_in": "r²SCAN", "starting_structure": "a calculated one from the Alexandria database"}, "ground_state": {"method": "r²SCAN", "program": "our DFT code", "energy_above_hull_meV_per_atom": 37, "magnetic_order": "antiferromagnetic"}, "notes_on_the_results": {"notes": ["The remaining notes are on the crystal's structure and ground state.", "Only some starts reach its moments, and DFT often gives such a metal moments that the real one lacks, so this one's may not be real.", "In its magnetic order, a distortion shifts atoms by up to 0.03 Å, which is averaged out in the structure that is given."]}, "run_times": {"this_property": ["Our DFT code, r²SCAN single point with Bader charges (40 atoms, 54 k-points, spin-polarised): 25 min on 32 vCPUs (Intel Xeon)."]}}